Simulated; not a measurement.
{"formula": "Cu4P", "space_group": "I-42m", "property": "relaxed structure and formation energy", "method": {"name": "r²SCAN", "program": "dft", "known_error": "On compounds other than oxides and halides in our tests, it missed measured formation enthalpies by 0.06 eV per atom and volumes by 1.6% on average. Its competing phases and elements may have used any of our builds. Put on one zero, their energies agreed within 0.13 meV per atom in nine of ten, but about one magnetic run in fifty ended in another state."}, "notes": ["A learned potential took the relaxation's first steps, and DFT finished it. No distortion of lower symmetry was looked for, except any that an order of spins or orbitals brings, so the crystal may be unstable against one.", "The hull is built from a list of measured and predicted phases of these elements, in the same method. Most of those were relaxed by a learned potential and then loosely by DFT, which in a few left the potential's cell as it was.", "In our tests the cohesive energies of 22 transition metals missed by 0.4 eV per atom on average, and a compound carries its elements' errors in proportion.", "The states at the Fermi level are averaged over about 0.1 eV.", "The formation energy is relative to fcc Cu and black P (measured enthalpies usually start from red P or else from white P, which lies higher).", "Our list of phases has no other structure of this formula, so none was compared."], "structure": {"cell": {"a": 4.787, "c": 5.604}, "sites": [["Cu", "8i", 0.1897, 0.1897, 0.3398], ["P", "2a", 0, 0, 0]], "relaxed_in": "r²SCAN", "before_relaxation": {"source": "a calculated one from the Alexandria database", "space_group": "I-42m", "cell": {"a": 4.82, "c": 5.686}, "sites": [["Cu", "8i", 0.1901, 0.1901, 0.3397], ["P", "2a", 0, 0, 0]]}}, "values": {"formation_energy_eV_per_atom": 0.012, "energy_above_hull_meV_per_atom": 86, "cohesive_energy_eV_per_atom": 3.78, "band_gap_eV": 0.0, "states_at_fermi_level_per_eV_per_atom": 0.19, "unenhanced_sommerfeld_coefficient_mJ_per_K2_per_mol_of_atoms": 0.44, "density_g_per_cm3": 7.37, "volume_Å3_per_atom": 12.84, "magnetic_order": "none", "dimensions_of_bonding": 3, "is_polar": false, "nearest_neighbours_Å": {"Cu–P": 2.28}, "neighbours": {"Cu": "2 P at 2.28 and 2.30 Å (147° apart) and 9 Cu at 2.55 to 2.92 Å", "P": "8 Cu (4 at 2.28 and 4 at 2.30 Å) [PCu₈ triangular dodecahedron]"}, "lowest_mixture_of_other_formulas": [{"formula": "Cu2P", "space_group": "Fm-3m", "share_of_atoms": 0.6, "formation_energy_eV_per_atom": -0.123, "structure_is_from": "Alexandria"}, {"formula": "Cu", "share_of_atoms": 0.4}], "energy_above_that_mixture_meV_per_atom": 86}, "notes_on_the_results": {"notes": ["The relaxed crystal is itself among the listed phases, one from Alexandria.", "No lower state came from starting with parallel spins."]}, "run_times": {"relaxation_and_ground_state": ["The learned potential PET-MAD, first guess at the structure, which DFT may not use (5 atoms): 11 s on 4 vCPUs (AMD EPYC).", "r²SCAN single point, 5 runs (5 atoms): from 7 s (8×8×8 k-mesh, light settings) to 14 s (11×11×11 k-mesh) on 4 vCPUs (AMD EPYC), summing to 48 s.", "r²SCAN relaxation (5 atoms, 576 k-points, 5 steps): 12 s on 4 vCPUs (AMD EPYC).", "r²SCAN single point with band energies (5 atoms, 9×9×9 k-mesh, bands at 307 k-points): 16 s on 4 vCPUs (AMD EPYC).", "Together these used 5.8 vCPU-minutes."]}}